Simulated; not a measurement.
{"formula": "CsLiPuCl5", "space_group": "C2/c", "property": "Bader charges", "method": {"name": "r²SCAN+U (U = 1 eV on Pu), with Bader's analysis of the density", "program": "our DFT code", "known_error": "In our tests on over 100 crystals, our DFT code's and VASP's mean charges of an element differed by 0.01 e in the median, and by about 0.3 e at most, in perchlorates, where our DFT code's match a calculation with all the electrons."}, "notes": ["Sites are numbered by element in the order of the structure's list, and are given only where an element's atoms differ by 0.05 e or more.", "A Bader charge is not an oxidation state: in a salt it's usually smaller, and in an alloy it also counts how the atoms share the space.", "Our own script averages the atoms' charges, and gives any maximum of the density on a bond between two like atoms of a non-metal or metalloid to those atoms.", "The values leave out spin–orbit coupling.", "The remaining notes are on the crystal's structure and ground state.", "With spin–orbit coupling a gap in r²SCAN+U is usually too narrow, so it needn't be nearer the real one than the gap without.", "r²SCAN+U can choose the wrong magnetic order, or give one to a crystal that really has none."], "caution": "The crystal's structure or ground state is in some doubt; see the notes after the results.", "structure": {"cell": {"a": 9.155, "b": 12.411, "c": 10.304, "beta": 112.5}, "sites": [["Cs", "4e", 0, 0.347, 0.25], ["Li", "4e", 0, 0.6935, 0.25], ["Pu", "4a", 0, 0, 0], ["Cl", "4e", 0, 0.075, 0.25], ["Cl", "8f", 0.0973, 0.201, 0.6044], ["Cl", "8f", 0.1981, 0.4245, 0.9159]], "relaxed_in": "r²SCAN+U (U = 1 eV on Pu)", "starting_structure": "a calculated one from the Alexandria database"}, "values": {"mean_charges_e": {"Cs": 0.89, "Li": 0.91, "Pu": 2.08, "Cl": -0.78}, "charges_of_unlike_sites_e": {"Cl1": -0.73, "Cl2": -0.79, "Cl3": -0.79}, "mean_basin_volumes_Å3": {"Cs": 39.4, "Li": 3.9, "Pu": 20.5, "Cl": 37.3}}, "ground_state": {"method": "r²SCAN+U", "program": "our DFT code", "energy_above_hull_meV_per_atom": 28, "magnetic_order": "ferromagnetic", "kind_of_order_is_decided_in_this_method": false}, "notes_on_the_results": {"notes": ["The basins leave out 7% of the cell, where the density is under 0.001 electrons per bohr³.", "The remaining notes are on the crystal's structure and ground state.", "The ground state's moments on plutonium are the spins alone, without the orbital moments that spin–orbit coupling brings. The real moments on plutonium, and their order, may be quite different, or they may vanish.", "The magnetic order is undecided, since the lowest states are too close to rank with confidence."]}, "run_times": {"this_property": ["Our DFT code, r²SCAN+U single point with Bader charges (16 atoms, 96 k-points, spin-polarised): 2.6 min on 16 vCPUs (Intel Xeon)."]}}